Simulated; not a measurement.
{"formula": "SnS2", "space_group": "P-3m1", "property": "surface energy and band edges", "of": {"face": "(0 0 0 1)", "termination": "S, with Sn at 1.46 Å beneath it as cut"}, "method": {"name": "r²SCAN+rVV10 on a slab, with HSE06 for the band edges that are marked so", "program": "dft", "known_error": "In our tests on ten faces, ionisation energies were on average 0.4 eV off in HSE06 and 0.8 in r²SCAN, and up to 1.1 and 1.7 too low (MgO), and seven faces' affinities 0.3 and 0.4 eV off on average, and up to 0.9 and 1.2; the surface energy is untested."}, "notes": ["Layers, chains or molecules can stay where the learned potential left them, with forces under the limit, so the outer atoms' moves are unsure.", "The cut breaks no bond between nearest neighbours.", "The slab is bare and stoichiometric. A learned potential (PET-OMat) chose its cut and starting positions, from which r²SCAN+rVV10 relaxed it, with its middle held. A reconstruction may have been missed.", "The values leave out spin–orbit coupling.", "The remaining notes are on the crystal's structure and ground state.", "The gap in r²SCAN+rVV10 is typically 20 to 30% too narrow, by our tests."], "values": {"surface_energy_J_per_m2": 0.14, "cleavage_energy_meV_per_A2": 17.0, "ionisation_energy_eV": 6.97, "electron_affinity_eV": 5.23, "ionisation_energy_hse06_eV": 7.32, "electron_affinity_hse06_eV": 5.0, "gap_at_face_eV": 1.73, "tensile_surface_stress_averaged_over_directions_N_per_m": 0.1, "outer_atoms_move_out_from_slab_middle_A": {"S": 0.0}}, "measured": ["Measured on SnS2 (P-3m1): electron affinity 4.16 eV (single crystal, 300 K, slight surface contamination, possible band bending, XPS and IPES).", "Measured on SnS2 (P-3m1): electron affinity 4.24 eV.", "Measured on SnS2 (P-3m1): ionisation energy 6.44 eV (single crystal, 300 K, slight surface contamination, possible band bending, XPS).", "Measured on SnS2 (P-3m1): ionisation energy 6.54 eV."], "structure": {"cell": {"a": 3.661, "c": 5.965}, "sites": [["Sn", "1a", 0, 0, 0], ["S", "2d", "1/3", "2/3", 0.2455]], "relaxed_in": "r²SCAN+rVV10", "starting_structure": "a calculated one from the Materials Project", "slab": {"atoms": 12, "thickness_A": 23.9, "surface_cell": {"a": 3.66, "b": 3.66, "gamma": 120.0}}}, "ground_state": {"method": "r²SCAN+rVV10", "program": "dft", "energy_above_hull_meV_per_atom": 0, "magnetic_order": "none"}, "run_times": {"this_property": ["The learned potential PET-OMat, first guess at the structure, which DFT may not use (3 atoms): 10 s on 4 vCPUs (AMD EPYC).", "The learned potential PET-OMat, screening and relaxations of candidate slabs (at most 128 atoms, 12 faces): 76 s on 16 vCPUs (AMD EPYC).", "r²SCAN+rVV10 relaxation in a fixed cell, 2 runs (25 k-points, cell with vacuum, 2 steps): 9 s (9 atoms) and 11 s (12 atoms) on 4 vCPUs (AMD EPYC).", "r²SCAN+rVV10 single point, 4 runs: from 2 s (3 atoms, 180 k-points) to 7 s (12 atoms, 36 k-points, cell with vacuum) on 4 vCPUs (AMD EPYC), summing to 20 s.", "r²SCAN+rVV10 single point with band energies, 3 runs: from 2 s (3 atoms, 144 k-points, bands at 1 k-point) to 10 s (12 atoms, 36 k-points, bands at 16 k-points, cell with vacuum) on 4 vCPUs (AMD EPYC), summing to 17 s.", "HSE06 single point with band energies (3 atoms, 196 k-points, bands at 3 k-points): 23 s on 16 vCPUs (AMD EPYC).", "HSE06 single point (9 atoms, 16 k-points, cell with vacuum): 12 s on 16 vCPUs (AMD EPYC).", "Together these used 34 vCPU-minutes."]}}